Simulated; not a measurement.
{"formula": "GeSe", "space_group": "Pnma", "property": "the electronic permittivity and Born charges in a chosen functional, on the same structure", "method": {"name": "the electrons' response, starting from the crystal as relaxed in r²SCAN+rVV10", "program": "our DFT code", "settings": {"functional": "r2scan"}, "run_in": "r²SCAN", "as_run": ["Our DFT code calculated the response to a field by perturbation theory in r²SCAN, on the structure from r²SCAN+rVV10."], "by_quantity": ["birefringence: r²SCAN, on the structure from r²SCAN+rVV10, of the electrons alone, at long wavelengths; in size", "electronic permittivity: r²SCAN, on the structure from r²SCAN+rVV10", "refractive index: r²SCAN, on the structure from r²SCAN+rVV10, of the electrons alone, at long wavelengths"], "in_general": "Perturbation theory in the chosen functional, with no U, gives the electrons' response to a uniform field, with local fields and exchange and correlation. The structure and magnetic order stay the ground state's, so a difference between functionals is the electrons' alone. Against about 20 crystals' measurements, the mean permittivity in PBEsol was typically 10% high, in r²SCAN 4% high and in HSE06 2% off, more at narrow gaps. Our DFT code, or in a repeat VASP, gives the permittivity and the Born charges, and our own scripts impose the crystal's symmetry and the charges' sum rule, and take square roots for the indices."}, "notes": ["Our DFT code calculated the response to a field by perturbation theory in r²SCAN, on the structure from r²SCAN+rVV10."], "structure": {"cell": {"a": 10.957, "b": 3.798, "c": 4.547}, "sites": [["Ge", "4c", 0.1242, 0.25, 0.1164], ["Se", "4c", 0.3518, 0.25, 0.9896]], "relaxed_in": "r²SCAN+rVV10", "starting_structure": "a measured one from the Crystallography Open Database"}, "values": {"electronic_permittivity_in_r²SCAN": 12.69, "refractive_index_in_r²SCAN": 3.563, "birefringence_in_r²SCAN": 0.19}, "notes_on_the_results": {"notes": ["Electronic permittivity ε∞, with the ions held: 12.13 along a, 13.49 along b and 12.46 along c, with a mean of 12.69. Well below the gap and above the vibrations, the mean gives a refractive index of 3.563, and the birefringence is 0.190. Light that passes straight through the layers has indices of 3.530 and 3.673, which differ by 0.143.", "Born charges in e, as means over directions: Ge +2.59 (principal values +2.03, +2.79 and +2.96), Se −2.59 (principal values −3.22, −2.96 and −1.61)."]}, "run_times": {"this_calculation": ["Our DFT code, r²SCAN single point (8 atoms, 120 k-points): 12 s on 4 vCPUs (Intel Xeon).", "Our DFT code, r²SCAN DFPT permittivity and Born charges with their ground state (8 atoms, 120 k-points, 288-point k-mesh for the field's response in a reduced basis): 3.1 min on 16 vCPUs (AMD EPYC).", "Together these used 50 vCPU-minutes."]}}